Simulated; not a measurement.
{"formula": "Ru2Ge3", "space_group": "P-4c2", "property": "relaxed structure and ground state", "method": {"name": "r²SCANh", "program": "dft", "in_general": "The crystal is relaxed with density functional theory in a plane-wave PAW code, using r²SCANh, a hybrid of r²SCAN with a tenth of exact exchange, with spin. DFT starts from a learned potential's guess (PET-MAD or PET-OMat) where that lies near the starting structure, and from the starting structure too where the guess goes far. A few collinear magnetic orders are tried wherever a moment survives, and the relaxation keeps the starting symmetry unless such an order lowers it. All this is at 0 K, for perfectly ordered crystals, without zero-point energy, spin–orbit coupling, a Hubbard U or long-range dispersion forces. Here r²SCAN relaxes each crystal first and searches its magnetic orders. r²SCANh then relaxes it again on a coarser k-mesh, and its energy is corrected to the usual mesh by the change that r²SCAN shows between the two. That leaves an error of about 2 meV per atom in an insulator, and up to 20 in a metal. Where both functionals give a crystal no moments and a gap of over 0.15 eV, and r²SCAN shows that the coarser mesh displaces its structure, that is corrected in the same way."}, "structure": {"cell": {"a": 5.713, "c": 9.238}, "sites": [["Ru", "2a", 0, 0, 0.25], ["Ru", "2d", 0.5, 0.5, 0], ["Ru", "4i", 0, 0.5, 0.1231], ["Ge", "4e", 0.3264, 0.3264, 0.25], ["Ge", "8j", 0.1515, 0.2822, 0.9143]], "relaxed_in": "r²SCANh", "starting_structure": "a calculated one from the Materials Project", "before_relaxation": {"space_group": "P-4c2", "cell": {"a": 5.739, "c": 9.28}, "sites": [["Ru", "2a", 0, 0, 0.25], ["Ru", "2d", 0.5, 0.5, 0], ["Ru", "4i", 0, 0.5, 0.1235], ["Ge", "4e", 0.3267, 0.3267, 0.25], ["Ge", "8j", 0.1515, 0.2824, 0.9144]]}}, "values": {"volume_Å3_per_atom": 15.08, "density_g_per_cm3": 9.25, "formation_energy_eV_per_atom": -0.397, "band_gap_eV": 0.85, "least_direct_gap_eV": 0.85, "magnetic_order": "none"}, "notes_on_the_results": {"notes": ["Relaxed Ru₂Ge₃: space group P-4c2, 20 atoms in the primitive cell, 15.08 Å³ per atom, 9.25 g/cm³", "Neighbours: Ru1 has 6 Ge (4 at 2.38 and 2 at 2.64 Å) and 4 Ru at 3.09 Å. Ru2 has 8 Ge (4 at 2.48 and 4 at 2.70 Å) and 4 Ru at 3.07 Å. Ru3 has 8 Ge (6 at 2.42 to 2.58 and 2 at 3.09 Å) and 4 Ru (2 at 3.07 and 2 at 3.09 Å). Ge1 has 5 Ru (2 at 2.42, 1 at 2.64 and 2 at 2.70 Å) and 3 Ge (1 at 2.81 and 2 at 2.88 Å). Ge2 has 5 Ru (4 at 2.38 to 2.58 and 1 at 3.09 Å) and 4 Ge (1 at 2.88 and 3 at 3.03 Å).", "Formation energy: −0.397 eV per atom, from hcp Ru (space group P6_3/mmc) and Ge (space group Fd-3m).", "Magnetism: no moments. No lower state with moments came from a search in r²SCAN, or from a start with high spins in r²SCANh.", "r²SCAN had relaxed the crystal to 15.26 Å³ per atom.", "Band gap (r²SCANh): 0.85 eV, direct, at Γ. On this structure r²SCAN's gap is 0.45 eV, and direct."]}, "run_times": {"this_calculation": ["r²SCAN single point, 4 runs (20 atoms): from 14 s (32 k-points) to 53 s (128 k-points) on 4 vCPUs, summing to 1.8 min.", "r²SCAN relaxation (20 atoms, 75 k-points, 5 steps): 21 s on 4 vCPUs (Intel Xeon 6975P-C).", "r²SCANh single point, 2 runs (20 atoms): 42 s (32 k-points) and 58 s (75 k-points) on 16 vCPUs.", "r²SCANh single point (20 atoms, 32 k-points, spin-polarised): 78 s on 32 vCPUs (AMD EPYC).", "r²SCANh single point (20 atoms, 32 k-points, spin-polarised): 2.1 min on 32 vCPUs (AMD EPYC).", "r²SCANh relaxation (20 atoms, 32 k-points, 6 steps): 1.9 min on 16 vCPUs (AMD EPYC).", "r²SCAN single point with band energies, 3 runs (20 atoms, 72 k-points): from 24 s (bands at 5 k-points) to 54 s (bands at 13 k-points) on 4 vCPUs (Intel Xeon), summing to 2.0 min.", "r²SCANh single point with band energies (20 atoms, 75 k-points, bands at 2 k-points): 1.8 min on 16 vCPUs (AMD EPYC).", "Together these used 3.6 vCPU-hours."]}}